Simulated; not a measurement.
{"series": "Guests making the same hops into vacancies of amorphous ZrB₂, in which only the guest changes", "guest": "Ag", "host": "amorphous ZrB₂", "what": "One Ag atom on a site of Zr, hopping into a vacancy of that site's element beside it. A real glass needn't diffuse by vacancies, which can close up, above all when it's warm.", "method": "Plane-wave PAW DFT in our DFT code, in neutral cells at the host's own lattice, with a Gaussian smearing of 0.1 eV and no vibrational terms. r²SCAN relaxed the atoms to about 0.025 eV/Å, and ran climbing-image elastic bands to 0.06, at the one k-point (¼, ¼, ¼) and without the program's default test that a top has only one unstable direction. Its energies are single points with a search for lower electronic states, on a shifted 2×2×2 mesh, with a smooth cutoff centred on 510 eV, and are extrapolated to no smearing. PBEsol and RPBE have the same structures, scaled to the host's volume in that functional, with no relaxation or search of their own, so a very low barrier can come out negative. They start from r²SCAN's state, or for a foreign guest from V to Ni afresh, with a moment on it.", "search": "The learned potential PET-MAD-S 1.6 tried 24 random vacancies, each with up to three of its nearest like atoms. 23 stayed open at both ends of a hop with a barrier, and each took its easiest such hop. r²SCAN ran 12 of them for the host's own atom, and these are among those that it confirmed. So they aren't a fair sample of all its sites, and probably favour that atom over a guest. A guest starts from that atom's band. The potential also relaxed three bowed paths for it, and r²SCAN ran the lowest that went another way, if that was about as low. Other neighbours' hops, and the vacancy's way back round the guest, weren't tried.", "definitions": "The substitution energy is that of exchanging a host atom for the guest, with both elements as reservoirs. It and the binding count from any lower state to which the host relaxed once its atom was put back (host_settled_by_eV). A vacancy's formation energy is against its own element too. The binding is positive where the guest makes the vacancy cheaper to form. The barrier is the path's top over its start. The activation over the host's own atom is the guest's barrier, less that atom's on the same hop and less the binding. An element's reference is its crystal, relaxed in each functional: face-centred cubic Ag; hexagonal close-packed Zr. A rate is (kT/h) exp(−barrier/kT), with that prefactor assumed, for a guest that is already at the start. It ignores the hop back, and so is no rate of diffusion. Neighbours lie within 0.45 Å of the sum of the two covalent radii. Charges and volumes are Bader's, and are null where the program warned of unstable basins at or beside the guest, and for Be, whose charges proved erratic. Moments are Hirshfeld's, and in a host that is otherwise no magnet a small one on the cell alone may be an artefact. atoms_near lists those within 3.6 Å of the guest, by their x, y and z from it in Å. band is at the one k-point, and gives each image's distance of the guest from its start in Å, and its energy in eV. Of the other bands, an unfinished one was usually stopped as too high, so its top is no saddle, and one to no well ends under 0.05 eV below its top. band's_warnings are the program's own codes. estimated_change_at_a_relaxed_volume_eV comes from the pressures and the bulk modulus, and isn't included in any value.", "lab_check": "This sort of host hasn't been checked. In metallic glasses, changes between guests in the main method's mean activation over the host's own atom missed those in measured activation energies of diffusion by 105% of their size.", "known_errors": "Sites differ, and one guest's barriers in one host scatter by a median 60% of their mean. A missed path leaves a barrier too high. Twice as many bowed paths from another seed moved 48 barriers by a mean of 0.000 eV (0.0% of their mean size). Going from the one k-point to the mesh moved 1309 barriers of voids and vacancies by a mean of 0.05 eV (5% of their mean size), and a 3×3×3 mesh then moved 16 voids' barriers by a mean of 0.02 eV (1% of their mean size). VASP's r²SCAN, on the same structures, differed from 23 barriers by a mean of 0.005 eV (0.5% of their mean size). The test of a top's order left 13 voids' barriers unchanged, 12 of them in metallic glasses. Three more, in trial cells of nitrides, gave no comparison, as the repeat found a lower start. No larger cell was tried.", "the_host": {"cells": "3 periodic cells with no surface, chosen from four or five for a low energy and no strong Bragg peak, though so small a cell can be partly ordered or demixed. Learned potentials quenched them from the melt (NEP89, under 1 GPa, at about 9 and 40 K/ps). The learned PET-MAD-S 1.6 annealed each briefly and kept whichever of 600 or more local disturbances, swaps of unlike atoms among them, lowered it, and r²SCAN relaxed it to about zero stress. Such a glass can still settle further, and a deposited film can be more porous, less pure or crystalline.", "atoms_in_a_cell": {"B": 80, "Zr": 40}, "in_r²SCAN_without_spin": {"density_g_cm3": 5.58, "one_cell's_rough_bulk_modulus_GPa": 190, "states_at_the_Fermi_level_per_eV_and_atom": 0.25, "mean_Bader_charges_e": {"B": -0.79, "Zr": 1.57}}}, "over_the_hops": {"on_Zr_sites": {"substitution_energy_eV": {"count": 4, "mean": {"r²SCAN": 3.15, "PBEsol": 3.08, "RPBE": 3.0}, "r²SCAN's_range": [2.79, 3.48], "r²SCAN's_standard_error": 0.14, "methods'_agreement_beyond_0.05_eV": {"on_each_member's_sign": {"agree": 4, "disagree": 0}, "on_each_pair's_order": {"agree": 5, "disagree": 1}}}, "binding_to_the_vacancy_eV": {"count": 4, "mean": {"r²SCAN": 0.33, "PBEsol": 0.3, "RPBE": 0.32}, "r²SCAN's_range": [0.2, 0.59], "r²SCAN's_standard_error": 0.09, "methods'_agreement_beyond_0.05_eV": {"on_each_member's_sign": {"agree": 4, "disagree": 0}, "on_each_pair's_order": {"agree": 4, "disagree": 0, "too_close_to_tell": 2}}}, "barrier_eV": {"count": 4, "mean": {"r²SCAN": 0.36, "PBEsol": 0.44, "RPBE": 0.36}, "r²SCAN's_range": [0.2, 0.52], "r²SCAN's_standard_error": 0.08, "methods'_agreement_beyond_0.05_eV": {"on_each_member's_sign": {"agree": 4, "disagree": 0}, "on_each_pair's_order": {"agree": 4, "disagree": 0, "too_close_to_tell": 2}}}, "activation_over_the_host's_own_atom_eV": {"count": 4, "mean": {"r²SCAN": -1.26, "PBEsol": -1.26, "RPBE": -1.29}, "r²SCAN's_range": [-1.65, -0.83], "r²SCAN's_standard_error": 0.17, "methods'_agreement_beyond_0.05_eV": {"on_each_member's_sign": {"agree": 4, "disagree": 0}, "on_each_pair's_order": {"agree": 5, "disagree": 0, "too_close_to_tell": 1}}}}}, "hops": [{"hop": 1, "cell": 1, "between_sites_of": "Zr", "barrier_eV": {"r²SCAN": 0.48, "PBEsol": 0.59, "RPBE": 0.51}, "end_over_start_eV": {"r²SCAN": 0.41, "PBEsol": 0.47, "RPBE": 0.43}, "substitution_energy_eV": {"r²SCAN": 3.13, "PBEsol": 3.11, "RPBE": 2.93}, "binding_to_the_vacancy_eV": {"r²SCAN": 0.59, "PBEsol": 0.58, "RPBE": 0.56}, "activation_over_the_host's_own_atom_eV": {"r²SCAN": -1.2, "PBEsol": -1.2, "RPBE": -1.16}, "barrier_of_the_host's_own_atom_eV": {"r²SCAN": 1.09, "PBEsol": 1.2, "RPBE": 1.11}, "vacancy's_formation_energy_with_no_guest_eV": {"r²SCAN": 4.15, "PBEsol": 4.43, "RPBE": 3.87}, "log10_of_the_hop's_rate_per_s": {"100 °C": {"r²SCAN": 6.4, "PBEsol": 5.0, "RPBE": 6.0, "spread": 1.4}, "400 °C": {"r²SCAN": 9.6, "PBEsol": 8.8, "RPBE": 9.3, "spread": 0.8}}, "in_r²SCAN": {"with_no_vacancy": {"distance_from_the_site_Å": 0.4, "neighbours": {"B": {"count": 3, "shortest_Å": 2.41, "mean_Å": 2.47}, "Zr": {"count": 6, "shortest_Å": 2.89, "mean_Å": 3.12}}, "charge_e": -0.06, "volume_Å³": 17.6, "moment_μB": 0.0}, "at_the_start": {"neighbours": {"B": {"count": 6, "shortest_Å": 2.36, "mean_Å": 2.53}, "Zr": {"count": 5, "shortest_Å": 2.87, "mean_Å": 3.17}}, "charge_e": 0.04, "volume_Å³": 18.5, "moment_μB": 0.0, "atoms_near": "B -1.13 -0.87 -1.88; B 1.92 0.28 -1.39; B -1.76 1.69 0.15; B 1.05 0.67 2.27; B -0.40 -2.37 -1.23; B 2.37 -1.21 -0.58; Zr 0.11 2.67 1.05; B -2.14 -1.78 -0.89; B 1.31 -2.57 -0.70; Zr 1.53 -1.89 1.97; Zr 2.96 0.92 0.68; B -2.15 1.73 1.82; Zr 1.09 -1.30 -2.87; Zr -3.31 -0.10 0.46; B -2.74 1.71 -1.14; B 2.48 1.82 -1.53; B -1.43 3.00 -0.89; B 0.13 -3.47 0.19; B 0.49 -0.38 3.47"}, "at_the_top": {"neighbours": {"B": {"count": 4, "shortest_Å": 2.15, "mean_Å": 2.32}, "Zr": {"count": 4, "shortest_Å": 2.84, "mean_Å": 3.24}}, "charge_e": 0.1, "volume_Å³": 18.3, "moment_μB": 0.0, "atoms_near": "B -0.96 -1.65 -0.99; B 2.14 -0.42 -0.47; B -1.65 1.12 1.15; B -1.21 2.32 0.02; B -2.54 1.03 -0.19; Zr 0.34 1.99 2.00; B -1.00 -0.98 -2.62; B 2.74 1.12 -0.62; B 2.26 0.29 -2.05; Zr 1.29 -2.00 -1.95; B -0.21 -3.07 -0.30; B 0.48 3.08 -0.14; B -1.96 -2.55 0.05; B 2.57 -1.91 0.35; B 2.16 2.46 0.32; B 1.29 0.01 3.23; Zr -3.10 -0.81 1.39; Zr 3.15 0.23 1.61; B -1.74 0.78 -2.99; B -1.96 1.06 2.78; B 1.50 -3.25 0.22"}, "moving_most_across_the_top": "the guest", "at_the_end": {"neighbours": {"B": {"count": 6, "shortest_Å": 2.15, "mean_Å": 2.41}, "Zr": {"count": 5, "shortest_Å": 3.02, "mean_Å": 3.3}}, "charge_e": 0.16, "volume_Å³": 17.1, "moment_μB": 0.0}, "jump_Å": 1.83, "neighbours_left_behind": 6, "other_atoms_that_moved_over_1_Å": [], "band": [[0.0, 0.0], [0.2, 0.06], [0.5, 0.27], [0.9, 0.47], [1.2, 0.54], [1.5, 0.49], [1.8, 0.46]], "moved_with_spin": false, "rise_in_the_cell's_pressure_from_start_to_top_GPa": 0.43, "estimated_change_at_a_relaxed_volume_eV": {"barrier": 0.01}}}, {"hop": 2, "cell": 1, "between_sites_of": "Zr", "doubts": ["At the start, the guest lies over 1 Å from its place in the hop of the host's own atom."], "barrier_eV": {"r²SCAN": 0.52, "PBEsol": 0.54, "RPBE": 0.51}, "end_over_start_eV": {"r²SCAN": 0.44, "PBEsol": 0.46, "RPBE": 0.44}, "substitution_energy_eV": {"r²SCAN": 3.48, "PBEsol": 3.59, "RPBE": 3.35}, "binding_to_the_vacancy_eV": {"r²SCAN": 0.2, "PBEsol": 0.25, "RPBE": 0.22}, "activation_over_the_host's_own_atom_eV": {"r²SCAN": -1.38, "PBEsol": -1.66, "RPBE": -1.43}, "barrier_of_the_host's_own_atom_eV": {"r²SCAN": 1.7, "PBEsol": 1.94, "RPBE": 1.72}, "vacancy's_formation_energy_with_no_guest_eV": {"r²SCAN": 3.8, "PBEsol": 4.2, "RPBE": 3.57}, "log10_of_the_hop's_rate_per_s": {"100 °C": {"r²SCAN": 5.8, "PBEsol": 5.6, "RPBE": 6.1, "spread": 0.5}, "400 °C": {"r²SCAN": 9.2, "PBEsol": 9.1, "RPBE": 9.4, "spread": 0.3}}, "in_r²SCAN": {"with_no_vacancy": {"distance_from_the_site_Å": 0.5, "neighbours": {"B": {"count": 3, "shortest_Å": 2.45, "mean_Å": 2.48}, "Zr": {"count": 6, "shortest_Å": 2.94, "mean_Å": 3.13}}, "charge_e": -0.08, "volume_Å³": 17.7, "moment_μB": 0.0}, "at_the_start": {"neighbours": {"B": {"count": 4, "shortest_Å": 2.32, "mean_Å": 2.37}, "Zr": {"count": 5, "shortest_Å": 2.88, "mean_Å": 3.19}}, "charge_e": -0.1, "volume_Å³": 19.1, "moment_μB": 0.0, "atoms_near": "B -0.26 -1.41 1.82; B 0.73 1.96 1.14; B -0.41 -2.33 0.35; B 1.53 -1.78 -0.47; B -0.70 -0.13 2.77; Zr 0.87 2.50 -1.14; B 0.10 1.52 2.54; B 1.08 -1.84 -2.08; Zr -0.04 0.05 -3.06; B -2.43 0.35 -1.99; Zr 2.73 0.03 -1.62; B -1.53 1.93 -2.17; Zr -2.00 -2.10 -1.57; B 0.43 -3.18 -1.03; B -2.43 0.56 2.29; B -3.41 -0.15 -0.54; B 2.29 2.48 0.90; Zr -2.79 -1.73 1.32"}, "at_the_top": {"neighbours": {"B": {"count": 6, "shortest_Å": 2.32, "mean_Å": 2.5}, "Zr": {"count": 4, "shortest_Å": 2.95, "mean_Å": 3.26}}, "charge_e": 0.2, "volume_Å³": 18.1, "moment_μB": 0.0, "atoms_near": "B -0.21 -1.71 -1.56; B 1.48 -1.68 -1.01; B -1.03 2.22 0.26; B -1.97 -1.37 0.66; B -1.66 1.42 1.48; B 0.57 2.58 -0.09; B 2.06 -1.65 0.75; B 0.08 2.21 1.64; Zr 1.05 0.07 -2.76; B -2.45 -0.15 1.71; B 1.61 2.17 -1.38; B 1.12 -1.96 2.36; B -2.21 -2.32 -0.71; Zr 0.01 -3.29 0.24; Zr -0.89 2.46 -2.09; Zr 3.38 0.28 -0.67"}, "moving_most_across_the_top": "the guest", "at_the_end": {"neighbours": {"B": {"count": 6, "shortest_Å": 2.38, "mean_Å": 2.49}, "Zr": {"count": 4, "shortest_Å": 2.9, "mean_Å": 3.14}}, "charge_e": 0.03, "volume_Å³": 18.3, "moment_μB": 0.0}, "jump_Å": 2.7, "neighbours_left_behind": 6, "other_atoms_that_moved_over_1_Å": [], "band": [[0.0, 0.0], [0.3, 0.06], [0.8, 0.25], [1.1, 0.41], [1.7, 0.56], [2.0, 0.58], [2.4, 0.55], [2.7, 0.51]], "moved_with_spin": false, "rise_in_the_cell's_pressure_from_start_to_top_GPa": 0.07, "estimated_change_at_a_relaxed_volume_eV": {"barrier": 0.0}}}, {"hop": 3, "cell": 2, "between_sites_of": "Zr", "doubts": ["Some of these results are doubtful; see the notes after them."], "barrier_eV": {"r²SCAN": 0.2, "PBEsol": 0.34, "RPBE": 0.23}, "end_over_start_eV": {"r²SCAN": 0.18, "PBEsol": 0.34, "RPBE": 0.22}, "substitution_energy_eV": {"r²SCAN": 3.2, "PBEsol": 3.04, "RPBE": 3.07}, "binding_to_the_vacancy_eV": {"r²SCAN": 0.31, "PBEsol": 0.28, "RPBE": 0.3}, "activation_over_the_host's_own_atom_eV": {"r²SCAN": -1.65, "PBEsol": -1.66, "RPBE": -1.66}, "barrier_of_the_host's_own_atom_eV": {"r²SCAN": 1.54, "PBEsol": 1.71, "RPBE": 1.58}, "vacancy's_formation_energy_with_no_guest_eV": {"r²SCAN": 5.12, "PBEsol": 5.4, "RPBE": 4.78}, "log10_of_the_hop's_rate_per_s": {"100 °C": {"r²SCAN": 10.2, "PBEsol": 8.3, "RPBE": 9.8, "spread": 1.9}, "400 °C": {"r²SCAN": 11.7, "PBEsol": 10.6, "RPBE": 11.5, "spread": 1.1}}, "in_r²SCAN": {"with_no_vacancy": {"distance_from_the_site_Å": 0.4, "neighbours": {"B": {"count": 7, "shortest_Å": 2.29, "mean_Å": 2.45}, "Zr": {"count": 5, "shortest_Å": 2.97, "mean_Å": 3.02}}, "charge_e": -0.06, "volume_Å³": 16.0, "moment_μB": 0.0}, "at_the_start": {"neighbours": {"B": {"count": 7, "shortest_Å": 2.21, "mean_Å": 2.4}, "Zr": {"count": 4, "shortest_Å": 2.98, "mean_Å": 3.05}}, "charge_e": 0.0, "volume_Å³": 16.9, "moment_μB": 0.0, "atoms_near": "B 1.76 -0.15 -1.34; B -0.25 -2.21 -0.36; B -1.16 -1.66 1.09; B 1.01 0.54 2.11; B 0.97 1.34 -1.79; B -2.42 -0.51 0.57; B 0.15 1.95 1.83; Zr -0.22 -1.21 -2.71; Zr -1.36 0.23 2.66; Zr 2.59 1.49 0.46; B -0.24 2.57 -1.73; B -1.36 2.52 1.31; Zr -2.70 1.23 -1.23; B -1.03 3.05 -0.29; B 3.43 -0.50 -0.85"}, "at_the_top": {"neighbours": {"B": {"count": 4, "shortest_Å": 2.12, "mean_Å": 2.18}, "Zr": {"count": 3, "shortest_Å": 2.89, "mean_Å": 3.03}}, "charge_e": 0.01, "volume_Å³": 18.2, "moment_μB": 0.0, "atoms_near": "B -0.90 -1.77 -0.76; B 1.24 0.41 -1.71; B 0.50 1.10 1.81; B -1.77 -1.19 0.71; Zr 2.08 2.00 0.12; B 0.40 1.83 -2.20; B -0.38 2.49 1.52; B -3.01 -0.06 0.21; Zr -1.89 0.72 2.25; B 2.90 0.01 -1.22; B 2.16 0.61 2.22; Zr -0.76 -0.69 -3.01; B 0.42 -2.98 -1.15; B -1.51 -1.76 2.38"}, "moving_most_across_the_top": "the guest", "at_the_end": {"neighbours": {"B": {"count": 4, "shortest_Å": 2.15, "mean_Å": 2.24}, "Zr": {"count": 5, "shortest_Å": 2.94, "mean_Å": 3.34}}, "charge_e": 0.15, "volume_Å³": 17.8, "moment_μB": 0.0}, "jump_Å": 1.51, "neighbours_left_behind": 4, "other_atoms_that_moved_over_1_Å": [], "band": [[0.0, 0.0], [0.2, 0.05], [0.6, 0.15], [0.8, 0.17], [1.0, 0.16], [1.3, 0.14], [1.5, 0.13]], "moved_with_spin": false, "rise_in_the_cell's_pressure_from_start_to_top_GPa": 0.36, "estimated_change_at_a_relaxed_volume_eV": {"barrier": 0.01}}, "notes_on_the_results": {"doubts": ["The end lies under 0.05 eV below the top, on the band or in the single points, so the guest may fall straight back.", "At the end, the guest lies over 1 Å from its place in the hop of the host's own atom."]}}, {"hop": 4, "cell": 3, "between_sites_of": "Zr", "doubts": ["Some of these results are doubtful; see the notes after them."], "barrier_eV": {"r²SCAN": 0.23, "PBEsol": 0.31, "RPBE": 0.21}, "end_over_start_eV": {"r²SCAN": 0.08, "PBEsol": 0.11, "RPBE": 0.04}, "substitution_energy_eV": {"r²SCAN": 2.79, "PBEsol": 2.59, "RPBE": 2.64}, "binding_to_the_vacancy_eV": {"r²SCAN": 0.2, "PBEsol": 0.08, "RPBE": 0.18}, "activation_over_the_host's_own_atom_eV": {"r²SCAN": -0.83, "PBEsol": -0.51, "RPBE": -0.89}, "barrier_of_the_host's_own_atom_eV": {"r²SCAN": 0.85, "PBEsol": 0.74, "RPBE": 0.92}, "vacancy's_formation_energy_with_no_guest_eV": {"r²SCAN": 3.72, "PBEsol": 4.1, "RPBE": 3.45}, "log10_of_the_hop's_rate_per_s": {"100 °C": {"r²SCAN": 9.8, "PBEsol": 8.6, "RPBE": 10.1, "spread": 1.5}, "400 °C": {"r²SCAN": 11.5, "PBEsol": 10.8, "RPBE": 11.6, "spread": 0.8}}, "in_r²SCAN": {"with_no_vacancy": {"distance_from_the_site_Å": 0.3, "neighbours": {"B": {"count": 7, "shortest_Å": 2.24, "mean_Å": 2.45}, "Zr": {"count": 7, "shortest_Å": 2.97, "mean_Å": 3.24}}, "charge_e": -0.05, "volume_Å³": 16.7, "moment_μB": 0.0}, "at_the_start": {"neighbours": {"B": {"count": 6, "shortest_Å": 2.19, "mean_Å": 2.38}, "Zr": {"count": 4, "shortest_Å": 2.98, "mean_Å": 3.13}}, "charge_e": 0.05, "volume_Å³": 19.1, "moment_μB": 0.0, "atoms_near": "B -0.28 -0.56 2.09; B 1.38 -0.16 -1.72; B -1.76 0.14 1.46; B 2.45 -0.07 -0.41; B -0.03 -1.11 -2.23; B -1.68 -0.48 -1.98; B 0.54 -2.24 1.75; Zr -0.33 1.53 -2.53; Zr 1.58 -2.54 -0.93; Zr -2.79 1.43 -0.48; Zr 2.42 -0.53 2.07; B -0.27 -3.18 0.65; B -1.98 1.84 1.84; B -3.12 -0.79 0.78"}, "at_the_top": {"neighbours": {"B": {"count": 4, "shortest_Å": 2.38, "mean_Å": 2.53}, "Zr": {"count": 4, "shortest_Å": 3.17, "mean_Å": 3.32}}, "charge_e": 0.24, "volume_Å³": 19.9, "moment_μB": 0.0, "atoms_near": "B -0.44 -1.88 1.40; B -1.95 -1.23 0.84; B -2.21 0.47 1.23; B -1.83 1.96 0.18; B 2.19 -1.40 -0.98; B 1.08 -1.49 -2.21; Zr -0.59 0.16 -3.12; B -1.77 1.98 -1.75; B 3.17 -0.30 -0.09; Zr 2.20 -1.87 1.48; Zr -3.07 0.10 -1.10; B 1.93 2.47 -0.96; B 0.86 2.27 -2.33; B 0.13 -1.83 2.94; Zr 2.38 0.55 -2.62"}, "moving_most_across_the_top": "the guest", "at_the_end": {"neighbours": {"B": {"count": 5, "shortest_Å": 2.3, "mean_Å": 2.42}, "Zr": {"count": 5, "shortest_Å": 2.99, "mean_Å": 3.26}}, "charge_e": 0.06, "volume_Å³": 19.7, "moment_μB": 0.0}, "jump_Å": 3.32, "neighbours_left_behind": 10, "other_atoms_that_moved_over_1_Å": [], "band": [[0.0, 0.0], [0.5, 0.09], [1.0, 0.22], [1.5, 0.28], [2.0, 0.25], [2.4, 0.18], [2.9, 0.15], [3.3, 0.11]], "moved_with_spin": false, "rise_in_the_cell's_pressure_from_start_to_top_GPa": -0.68, "estimated_change_at_a_relaxed_volume_eV": {"barrier": -0.01}}, "notes_on_the_results": {"doubts": ["At the end, the guest lies over 1 Å from its place in the hop of the host's own atom."]}}], "run_times": ["r²SCAN relaxations and elastic bands in our DFT code, for a hop into a vacancy, 4 runs (119 atoms): 21 to 36 s each on one H200.", "searches for lower electronic states, and single points in r²SCAN, PBEsol and RPBE, in our DFT code, 5 runs (119 to 120 atoms): 20 to 60 s each on one H200.", "a search for paths on the learned potential PET-MAD-S 1.6, 4 runs (119 atoms): 374 to 684 s each on 4 vCPUs (AMD EPYC).", "r²SCAN relaxations and elastic bands in our DFT code, for a hop into a vacancy, 4 runs (119 atoms): 21 to 26 s each on one H100.", "searches for lower electronic states, and single points in r²SCAN, PBEsol and RPBE, in our DFT code, 10 runs (119 to 120 atoms): 22 to 68 s each on one H100.", "r²SCAN relaxations in our DFT code, of a guest on the host's site, 4 runs (120 atoms): 95 to 290 s each on 8 vCPUs (AMD EPYC, Intel Xeon).", "r²SCAN relaxation of an element's crystal in our DFT code, 2 runs (1 to 2 atoms): 8 to 12 s each on 8 vCPUs (AMD EPYC).", "PBEsol relaxation of an element's crystal in our DFT code, 2 runs (1 to 2 atoms): 6 to 8 s each on 8 vCPUs (AMD EPYC).", "RPBE relaxation of an element's crystal in our DFT code, 2 runs (1 to 2 atoms): 7 to 9 s each on 8 vCPUs (AMD EPYC)."]}